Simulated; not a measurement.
{"formula": "SmHP4O12", "space_group": "P-1", "property": "band gap under pressure", "method": {"name": "r²SCAN, from cells of slightly less and more volume with the shape and atoms relaxed, at 0 K", "program": "our DFT code", "known_error": "In our tests of r²SCAN on nine mostly stiff crystals without moments, the gap's dE/d ln V was on average 1.0 eV from the measured one and its dE/dP 7 meV per GPa, though a soft crystal's error per GPa can be many times that; none of those tests used our PAW files with 4f in the core."}, "notes": ["With 4f held in the core, the band edges are those of the other electrons, and the real crystal may have a 4f level between them.", "The remaining notes are on the crystal's structure and ground state.", "Sm is calculated as trivalent, with its 4f electrons held in the core, so their moment and levels are left out. Its PAW file is pslibrary's, regenerated with an added f projector that was set by agreement with VASP.", "Sm's empty 4f level may really lie below the conduction band, and narrow the gap.", "The gap in r²SCAN is usually too narrow, unless a real 4f level lies inside it."], "values": {"gap_slope_with_pressure_meV_per_GPa": 93.0, "gap_slope_with_log_volume_eV": -2.56, "least_direct_gap_slope_with_log_volume_eV": -2.58, "hydrostatic_bulk_modulus_GPa": 27.6}, "structure": {"cell": {"a": 7.167, "b": 8.609, "c": 8.88, "alpha": 99.06, "beta": 112.3, "gamma": 106.53}, "sites": [["Sm", "2i", 0.0925, 0.2651, 0.2592], ["H", "2i", 0.4909, 0.8611, 0.7508], ["P", "2i", 0.0714, 0.3799, 0.6569], ["P", "2i", 0.2089, 0.1874, 0.8936], ["P", "2i", 0.3872, 0.7132, 0.4198], ["P", "2i", 0.4249, 0.8706, 0.1522], ["O", "2i", 0.055, 0.0222, 0.7619], ["O", "2i", 0.0979, 0.5616, 0.6972], ["O", "2i", 0.1614, 0.3435, 0.8373], ["O", "2i", 0.1665, 0.3149, 0.5505], ["O", "2i", 0.1818, 0.742, 0.4304], ["O", "2i", 0.1937, 0.8024, 0.0262], ["O", "2i", 0.2364, 0.2116, 0.0706], ["O", "2i", 0.3219, 0.5416, 0.3058], ["O", "2i", 0.4387, 0.2304, 0.4011], ["O", "2i", 0.4449, 0.9387, 0.8116], ["O", "2i", 0.4487, 0.2276, 0.9039], ["O", "2i", 0.4605, 0.8559, 0.3349]], "relaxed_in": "r²SCAN", "starting_structure": "a calculated one from the Materials Project"}, "ground_state": {"method": "r²SCAN", "program": "our DFT code", "energy_above_hull_meV_per_atom": 0, "band_gap_eV": 6.73, "magnetic_order_without_4f_moments": "none"}, "notes_on_the_results": {"notes": ["With 2% less and more volume (steps of 0.02 in ln V), and the shape and atoms relaxed, the pressure changes by +0.58 and −0.52 GPa, which is a bulk modulus of 27.6 GPa. Each 1% of volume changes a by 0.33%, b by 0.30% and c by 0.16%, and the angles too.", "The r²SCAN gap changes by +52 meV when squeezed and by −51 meV when stretched, so dE/d ln V is −2.56 eV and dE/dP is 93.0 meV per GPa.", "The least direct gap changes by +51 meV when squeezed and by −52 meV when stretched, so its dE/d ln V is −2.58 eV and its dE/dP is 93.6 meV per GPa."]}, "run_times": {"this_property": ["Our DFT code, r²SCAN relaxation in a fixed cell, 9 runs (36 atoms, 96 k-points): from 55 s (5 steps) to 1.7 min (10 steps) on 16 vCPUs (AMD EPYC), summing to 11 min.", "Our DFT code, r²SCAN single point with band energies, 3 runs (36 atoms, 24 k-points): from 14 s (bands at 53 k-points) to 16 s (bands at 52 k-points) on 16 vCPUs (AMD EPYC), summing to 45 s.", "Together these used 3.2 vCPU-hours."]}}